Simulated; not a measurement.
{"formula": "KErO2", "space_group": "R-3m", "property": "Seebeck coefficient against doping and temperature", "of": {"carriers": "electrons"}, "method": {"name": "Boltzmann equation at a constant relaxation time, on r²SCAN's bands with spin–orbit coupling", "program": "VASP 6.6.1 and BoltzTraP2 26.3.1", "known_error": "In our only tests with gaps over 1 eV in r²SCAN, on three oxides and TiCoSb, whose gaps reach 2.2 eV, it fell short of all 14 measured coefficients, typically by a third."}, "notes": ["The bands are VASP's, with its own PAW files, since our DFT code can't give spin–orbit coupling with the PAW files that we made to hold 4f in the core. So their gap without the coupling can differ from the ground state's.", "BoltzTraP2 interpolated the bands from 268 k-points that symmetry leaves distinct, and misses further points near the edges by about 1 meV.", "Each mass is that of one parabolic band with as many electrons and the same conductivity or Seebeck coefficient.", "The values without an axis are for grains of all orientations side by side.", "While one sign of carrier conducts, the coefficient depends on how the relaxation time changes with energy, and not on its length. The second set of values has scattering in proportion to the density of states, which in doped crystals missed measurements by more, nearly always falling short, and sometimes had the wrong sign.", "Doping only moves the Fermi level in the static crystal's bands, which is crude at 10²¹ per cm³. Phonon drag and polarons are left out, and whether the crystal can be so doped or so heated isn't calculated.", "The remaining notes are on the crystal's structure and ground state.", "Er is calculated as trivalent, with its 4f electrons held in the core, so their moment and levels are left out. Its PAW file is pslibrary's, regenerated with an added f projector that was set by agreement with VASP.", "The gap in r²SCAN is usually too narrow, but the 4f levels that are left out, above all Pr's and Tb's, can really lie inside a wide gap, and make the real one narrower still."], "caution": "Some of these results are doubtful; see the notes after them.", "structure": {"cell": {"a": 3.409, "c": 18.545}, "sites": [["K", "3a", 0, 0, 0], ["Er", "3b", 0, 0, 0.5], ["O", "6c", 0, 0, 0.2282]], "relaxed_in": "r²SCAN", "starting_structure": "a calculated one from the Materials Project"}, "values": {"net_doping_per_cm3": [1e+18, 1e+19, 1e+20, 1e+21], "seebeck_coefficient_microvolt_per_K": {"300 K": [-543, -346, -162, -47], "600 K": [-635, -437, -244, -91], "900 K": [-691, -493, -298, -127]}, "seebeck_coefficient_with_scattering_by_density_of_states_microvolt_per_K": {"300 K": [-494, -299, -124, -26], "600 K": [-585, -388, -198, -56], "900 K": [-638, -440, -246, -84]}, "seebeck_coefficient_by_axis_microvolt_per_K": {"a": {"300 K": [-543, -346, -162, -47], "600 K": [-635, -437, -244, -91], "900 K": [-691, -493, -298, -127]}, "c": {"300 K": [-543, -347, -162, -47], "600 K": [-635, -437, -245, -90], "900 K": [-691, -493, -298, -127]}}, "conductivity_over_relaxation_time_1e18_per_ohm_m_s": {"300 K": [0.043, 0.43, 4.2, 41], "600 K": [0.042, 0.42, 4.2, 41], "900 K": [0.041, 0.41, 4.1, 40]}, "conductivity_over_relaxation_time_by_axis_1e18_per_ohm_m_s": {"a": {"300 K": [0.043, 0.43, 4.2, 41], "600 K": [0.042, 0.42, 4.2, 41], "900 K": [0.041, 0.41, 4.1, 40]}, "c": {"300 K": [0.043, 0.43, 4.2, 41], "600 K": [0.042, 0.42, 4.2, 41], "900 K": [0.042, 0.41, 4.1, 40]}}, "fermi_level_above_the_conduction_band_bottom_eV": {"300 K": [-0.1, -0.04, 0.04, 0.24], "600 K": [-0.25, -0.13, 0.0, 0.23], "900 K": [-0.43, -0.25, -0.06, 0.21]}, "conductivity_mass_in_electron_masses": {"300 K": [0.66, 0.66, 0.66, 0.69], "600 K": [0.67, 0.67, 0.67, 0.69], "900 K": [0.68, 0.68, 0.68, 0.7]}, "seebeck_mass_in_electron_masses": {"300 K": [1.5, 1.5, 1.5, 1.6], "600 K": [1.5, 1.5, 1.5, 1.6], "900 K": [1.5, 1.5, 1.5, 1.6]}, "highest_power_factor_over_relaxation_time_1e10_W_per_m_K2_s": {"300 K": 11, "600 K": 34, "900 K": 65}, "doping_at_that_power_factor_per_cm3": {"300 K": 2e+20, "600 K": 6e+20, "900 K": 1e+21}, "seebeck_coefficient_at_that_power_factor_microvolt_per_K": {"300 K": -128, "600 K": -117, "900 K": -127}, "gap_of_these_bands_eV": 4.55}, "ground_state": {"method": "r²SCAN", "program": "our DFT code", "energy_above_hull_meV_per_atom": 0, "magnetic_order_without_4f_moments": "none"}, "notes_on_the_results": {"notes": ["The bands have a gap of 4.55 eV, against a gap of 4.60 eV without spin–orbit coupling. The 4f electrons of Er are held in the core. That leaves out their moments, which would scatter the carriers, and their levels, which may lie in the gap and trap them.", "Within 0.3 eV of their bottom, the conduction bands have minima at the zone-boundary point k = (0, 0.5, 1) (3 valleys) and at Γ (one valley, 0.21 eV higher). Here k is in the reciprocal axes of the conventional cell. Valleys with a barrier of under 15 meV between them count as one.", "The highest power factor is sought among the dopings of 10¹⁷ to 10²¹ per cm³ that give the coefficient the carriers' own sign, and leave the Fermi level within 0.5 eV of the gap. At 900 K it is still rising at one of those limits.", "The remaining notes are on the crystal's structure and ground state.", "Learned potentials relaxed some other structures of this formula and put them higher, and DFT didn't calculate them, so one may still be lower."]}, "run_times": {"this_property": ["VASP, r²SCAN single point, 2 runs (4 atoms): 31 s (81 k-points, light settings) and 48 s (432 k-points) on 4 vCPUs.", "VASP, r²SCAN single point with band energies (4 atoms, 196 k-points, bands at 106 k-points): 99 s on 4 vCPUs (AMD EPYC).", "VASP, r²SCAN+SOC single point with band energies, 3 runs (4 atoms, 196 k-points): from 3.8 min (bands at 50 k-points) to 11 min (bands at 174 k-points) on 4 vCPUs (AMD EPYC), summing to 22 min.", "BoltzTraP2, band interpolation and Boltzmann transport (4 atoms, 5 bands, 268 irreducible k-points): 7 s on 4 vCPUs (Intel Xeon).", "BoltzTraP2, band interpolation and search for valleys (4 atoms, 5 bands, 268 irreducible k-points): 5 s on 4 vCPUs (Intel Xeon).", "Together these used 99 vCPU-minutes."]}}